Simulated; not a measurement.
{"formula": "Ag2OF3", "space_group": "P-1", "property": "dielectric response", "method": {"name": "r²SCAN+rVV10 finite displacements for the vibrations and the Born charges, by forces and Berry phases, and HSE06 perturbation theory for the electronic permittivity, at 0 K, in its magnetic order", "program": "dft", "known_error": "In our tests of this method on magnetic insulators in which HSE06 gave a value, most of them with a U, the electronic permittivity was typically 5% from the measured one (12 crystals, whose mean errors reached 10%), and the static one typically 7% (15, many measured at room temperature, whose mean errors reached 21%), but no tested crystal had a moment on a 4d or 5d metal."}, "notes": ["Perturbation theory here doesn't take r²SCAN with spin, so the electronic permittivity is HSE06's, on the same structure.", "The indices and the reflectance, at normal incidence, hold well below the gap and above the vibrations, and the polarisability is by Clausius and Mossotti's relation. A single permittivity is a mean over directions, and the single index and the reflectance follow from the mean electronic permittivity. The principal indices are listed lowest first, and the birefringence is their spread.", "Tensors have x along a and y in the plane of a and b, and a Born tensor is that of the atom at its site's listed position, with a row for each direction of the field. An element's sites are numbered in the structure's order.", "The listed frequencies are harmonic, at Γ and transverse, with each degenerate set given once. Stability away from Γ wasn't calculated.", "The remaining notes are on the crystal's structure and ground state.", "Without a U, the gap in r²SCAN+rVV10 of a compound with moments on an open d shell can be several times too narrow.", "r²SCAN+rVV10 can choose the wrong magnetic order, or give one to a crystal that really has none."], "caution": "Some of these results are doubtful; see the notes after them.", "values": {"static_permittivity": 7.91, "electronic_permittivity": 4.32, "ionic_permittivity": 3.59, "refractive_index": 2.08, "principal_refractive_indices": [1.693, 2.2, 2.293], "birefringence": 0.599, "reflectance_below_the_gap": 0.123, "electronic_polarisability_Å3_per_formula_unit": 10.3, "static_permittivity_tensor": [[7.51, -0.21, -0.59], [-0.21, 9.13, -0.15], [-0.59, -0.15, 7.1]], "electronic_permittivity_tensor": [[4.94, 0.17, -0.07], [0.17, 4.39, -1.08], [-0.07, -1.08, 3.63]], "born_charges_e": [{"site": "Ag1", "mean": 1.08, "tensor": [[1.45, 0.07, 0.03], [0.24, 1.23, 0.5], [-0.1, 0.32, 0.57]]}, {"site": "Ag2", "mean": 2.26, "tensor": [[2.68, 0.05, -0.12], [0.07, 2.73, -0.4], [-0.19, -0.54, 1.37]]}, {"site": "O", "mean": 0.2, "tensor": [[-0.01, -0.06, 0.07], [-0.19, 0.23, -0.4], [0.17, -0.38, 0.37]]}, {"site": "F1", "mean": -0.85, "tensor": [[-0.59, 0.01, 0.04], [0.17, -1.19, 0.19], [0.02, 0.25, -0.77]]}, {"site": "F2", "mean": -1.24, "tensor": [[-2.48, -0.01, 0.01], [-0.01, -0.63, -0.15], [-0.01, -0.05, -0.62]]}, {"site": "F3", "mean": -1.45, "tensor": [[-1.04, -0.07, -0.02], [-0.28, -2.38, 0.26], [0.12, 0.41, -0.93]]}], "infrared_active_frequencies_cm-1": [67, 90, 93, 106, 132, 143, 160, 171, 213, 218, 236, 266, 362, 408, 515], "permittivity_that_each_adds": [0.15, 0.68, 0.2, 0.34, 0.17, 0.52, 0.12, 0.1, 0.07, 0.09, 0.1, 0.16, 0.13, 0.48, 0.28], "other_optical_frequencies_cm-1": [51, 57, 80, 91, 96, 106, 140, 162, 173, 190, 224, 232, 252, 332, 360, 422, 515, 1398], "highest_polar_longitudinal_frequency_cm-1": 559}, "structure": {"cell": {"a": 4.157, "b": 6.611, "c": 6.631, "alpha": 110.39, "beta": 102.48, "gamma": 93.69}, "sites": [["Ag", "2i", 0.3666, 0.1317, 0.1747], ["Ag", "2i", 0.0621, 0.4214, 0.756], ["O", "2i", 0.3991, 0.9836, 0.5505], ["F", "2i", 0.0436, 0.1686, 0.8743], ["F", "2i", 0.4336, 0.5607, 0.2346], ["F", "2i", 0.0761, 0.7016, 0.6779]], "relaxed_in": "r²SCAN+rVV10", "starting_structure": "a calculated one from the Alexandria database"}, "ground_state": {"method": "r²SCAN+rVV10", "program": "dft", "energy_above_hull_meV_per_atom": 43, "magnetic_order": "antiferromagnetic"}, "notes_on_the_results": {"notes": ["Of the 3.59 that the ions add to the mean permittivity, 0.68 comes from the vibration at 90 cm⁻¹ (kinetic energy 47% Ag, 29% O and 24% F), 0.52 from that at 143 cm⁻¹ (48% F, 36% O and 16% Ag) and 0.48 from that at 408 cm⁻¹ (77% F and 23% Ag). The lowest vibration that adds 0.1 or more is at 67 cm⁻¹ (86% Ag), and adds 0.15. The polar vibrations' mean frequency, weighted by what each adds and taken over inverse squares, is 126 cm⁻¹.", "The lowest optical vibration's kinetic energy is 79% Ag and 21% F, and the highest one's 100% O.", "Where the gap without exact exchange is narrow or closed, as it is here, HSE06's electronic permittivity can be far off.", "Whether it has a gap depends on its magnetic state, since it is a metal in at least one other that was tried.", "The structure's symmetry forbids piezoelectricity.", "For comparison, the crystal was relaxed again and calculated wholly in PBEsol, with a U of 5 eV on Ag, without dispersion forces. Its volume there is 7.6% larger. Its gap on the k-mesh is then 0.89 eV. That gives a mean electronic permittivity of 5.21 and a static one of 8.62, with the lowest vibration at 38 cm⁻¹. That relaxation, and any run in PBEsol with phonons or Berry phases, count in this record's times, but not in its values.", "The remaining notes are on the crystal's structure and ground state.", "The crystal's relaxation moved far from the starting structure.", "The crystal's strongest bonds, judged by their lengths, formed layers before its relaxation, and now form a three-dimensional network."]}, "run_times": {"this_property": ["r²SCAN+rVV10 finite-difference Γ-point phonons with their ground state (24 atoms, 150 k-points, spin-polarised): 22 min on 16 vCPUs (AMD EPYC).", "r²SCAN+rVV10 single point with Berry-phase polarisation, 37 runs (24 atoms, 150 k-points, spin-polarised): 24 s to 1.8 min each on 16 vCPUs (AMD EPYC), summing to 45 min.", "HSE06 single point (24 atoms, 3×3×3 k-mesh, spin-polarised): 40 s on 16 vCPUs (AMD EPYC).", "HSE06 DFPT permittivity and Born charges with their ground state (24 atoms, 3×3×3 k-mesh, further k-points of its own for the field's response, spin-polarised): 13 min on 32 vCPUs (AMD EPYC).", "PBEsol+U single point, 4 runs (24 atoms, spin-polarised): from 8 s (36 k-points) to 86 s (192 k-points) on 16 vCPUs, summing to 2.0 min.", "PBEsol+U single point, 2 runs (24 atoms, 3×3×3 k-mesh, spin-polarised, light settings): 14 to 20 s each on 4 vCPUs (AMD EPYC).", "PBEsol+U search for the lowest filling of the orbitals, 2 runs (24 atoms, 8 k-points, spin-polarised, light settings): 14 to 28 s each on 4 vCPUs (AMD EPYC).", "PBEsol+U relaxation, 2 runs (24 atoms, 4×4×4 k-mesh, spin-polarised): 17 s (2 steps) and 35 s (10 steps) on 16 vCPUs (AMD EPYC).", "PBEsol+U single point with band energies, 2 runs (24 atoms, 120 k-points, spin-polarised): 33 s (bands at 45 k-points) and 66 s (bands at 247 k-points) on 16 vCPUs (AMD EPYC).", "PBEsol+U DFPT Γ-point phonons, permittivity and Born charges with their ground state (24 atoms, 72 k-points, further k-points of its own for the field's response, spin-polarised): 5.8 min on 16 vCPUs (AMD EPYC).", "Together these used 27 vCPU-hours."]}}